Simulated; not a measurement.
{"formula": "CuRu3O12", "space_group": "R3c", "property": "Mössbauer parameters", "of": {"nucleus": "99Ru"}, "method": {"name": "r²SCAN", "program": "dft", "known_error": "In our tests its isomer shifts missed 11 measured ones by 0.06 mm/s on average, of a range of 1.9."}, "notes": ["Those differ slightly, which adds to the error of any difference between the runs, and can by itself fail a check.", "The parameters are for atoms at rest. Velocities are for the γ ray of 89.4 keV. They are calculated without the U, on the structure and in the magnetic order that r²SCAN+U gave. The coupling is eQVzz, for the excited level's tabulated quadrupole moment Q of +231 mb (Stone, IAEA, INDC(NDS)-0833, 2021).", "The hyperfine field rests on the calculated magnetic order, leaves out its orbital and dipolar parts, which can be as large, and isn't given as a value. In our tests on two oxides, with parallel spins, it was 0.9 and 2.9 times the measured one.", "The isomer shift is against Ru metal, from the density at the nucleus by a straight line that is fitted to the measured shifts of 11 sites. Four of those are complex ions, which we calculated in salts of our own choice. We haven't compared this nucleus's calculated couplings with measured ones.", "The gradients are those of the magnetic state, whose order, uneven filling of the orbitals or slight distortion can give a site a gradient or an asymmetry that the structure's symmetry forbids.", "The remaining notes are on the crystal's structure and ground state.", "r²SCAN+U can choose the wrong magnetic order, or give one to a crystal that really has none."], "caution": "The crystal's structure or ground state is in some doubt; see the notes after the results.", "values": {"sites": {"Ru": {"isomer_shift_mm_per_s": 0.87, "quadrupole_coupling_mm_per_s": 0.56, "Vzz_1e21_V_per_m2": 7.22, "asymmetry": 0.33, "Vzz_axis": "at 44° to its shortest bond (to O)", "contact_hyperfine_field_T": null}}}, "structure": {"cell": {"a": 8.625, "c": 27.723}, "sites": [["Cu", "6a", 0, 0, 0], ["Ru", "18b", 0.0219, 0.4065, 0.2537], ["O", "18b", 0.1175, 0.2321, 0.5387], ["O", "18b", 0.1367, 0.3712, 0.8987], ["O", "18b", 0.195, 0.4273, 0.2873], ["O", "18b", 0.2347, 0.4441, 0.6222]], "relaxed_in": "r²SCAN+U (U = 3 eV on Cu)", "starting_structure": "a calculated one from the Alexandria database"}, "ground_state": {"method": "r²SCAN+U", "program": "dft", "energy_above_hull_meV_per_atom": 63, "magnetic_order": "ferromagnetic", "kind_of_order_is_decided_in_this_method": false}, "notes_on_the_results": {"notes": ["At Ru the calculation gives a contact hyperfine field of −7.4 T, counted as positive along the crystal's net spin moment.", "By Löwdin's projections, Ru's d orbitals hold 5.82 electrons, and dxy + dx²−y² − (dxz + dyz)/2 − dz² is +0.15, with z along the axis of Vzz. These counts move charge from anions to cations, so they compare only between sites with like neighbours, and to about 0.03 electron. A positive imbalance makes Vzz more positive, but uneven p orbitals, which aren't counted, often outweigh it.", "The remaining notes are on the crystal's structure and ground state.", "The magnetic order is undecided, since a rougher run with opposed spins, which are slight within the atomic spheres, ended near or below parallel spins and wasn't followed up.", "Where a spin is spread over several atoms, as here, the gap in r²SCAN+U was mostly from a tenth to nearly all of HSE06's in our tests."]}, "run_times": {"this_property": ["r²SCAN single point, 2 runs (32 atoms, spin-polarised): 20 s (25 k-points) and 70 s (196 k-points) on 16 vCPUs (AMD EPYC).", "r²SCAN single point with electric field gradients, 2 runs (32 atoms, spin-polarised): 97 s (108 k-points) and 2.2 min (196 k-points) on 16 vCPUs (AMD EPYC).", "r²SCAN single point (32 atoms, 196 k-points, spin-polarised): 2.6 min on 16 vCPUs (AMD EPYC).", "Together these used 2.1 vCPU-hours."]}}